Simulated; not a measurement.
{"formula": "Ba2LaMnSe5", "space_group": "Cmc2_1", "property": "lattice thermal conductivity", "of": {"temperature_K": 600}, "method": {"name": "the phonons' Boltzmann equation with three-phonon, four-phonon and isotope scattering but none by spins, and wave-like tunnelling between branches, on forces from r²SCAN+rVV10", "program": "The DFT code, phono3py 4.13 and FourPhonon 1.3, with our own scripts for the force constants", "known_error": "In our tests near 300 K, some in PBEsol, crystals that were too anharmonic for this method or had imaginary modes came out at 0.3 to 4 times the measured value."}, "notes": ["The crystal is taken as perfectly ordered, and any mixing of its elements on one kind of site, as in a solid solution, would usually lower the conductivity, and greatly if their masses differ widely.", "An element's sites are numbered in the order in which the structure lists them.", "Wavevectors q are in the reciprocal axes of the conventional cell. After ≡ comes the shortest equivalent one.", "The remaining notes are on the crystal's structure and ground state.", "r²SCAN+rVV10 can choose the wrong magnetic order, or give one to a crystal that really has none."], "caution": "Some of these results are doubtful; see the notes after them.", "structure": {"cell": {"a": 4.439, "b": 18.279, "c": 13.361}, "sites": [["Ba", "4a", 0, 0.1188, 0], ["Ba", "4a", 0, 0.1277, 0.3445], ["La", "4a", 0, 0.1899, 0.6576], ["Mn", "4a", 0, 0.4554, 0.2596], ["Se", "4a", 0, 0.0211, 0.6787], ["Se", "4a", 0, 0.3076, 0.0099], ["Se", "4a", 0, 0.3252, 0.3172], ["Se", "4a", 0, 0.3462, 0.6725], ["Se", "4a", 0, 0.4942, 0.9238]], "relaxed_in": "r²SCAN+rVV10", "starting_structure": "a calculated one from the Alexandria database"}, "values": {"conductivity_W_per_m_K": null}, "ground_state": {"method": "r²SCAN+rVV10", "program": "dft", "energy_above_hull_meV_per_atom": 76, "magnetic_order": "antiferromagnetic"}, "notes_on_the_results": {"notes": ["The conductivity isn't settled, since in displacements as large as thermal motion's at 600 K the cubic forces are 31.3% of the harmonic ones, and we trust force constants of the lattice at rest only up to 30%. Its phonons' widths are on average 5.8% of their frequencies. The fitted force constants give no imaginary phonon.", "The solution itself came to 0.61 W/(m K), as a mean over directions. That and the figures below may be far off, and count as no values. In our tests, crystals that were too anharmonic mostly came out at 0.4 to 0.9 times their measured conductivities, but CuI at 4 times. The force constants were fitted to the forces in 40 randomly displaced supercells, without the long-range forces of Born charges, for which the crystal's gap in r²SCAN+rVV10 is too narrow.", "By direction, the solution came to 1.05 W/(m K) along a, 0.34 along b and 0.44 along c.", "The forces are those of the antiferromagnetic state that was calculated, at 0 K. Its spins then have less symmetry than the crystal, so the fit averages the force constants over their domains, and misses the harmonic forces by 2.0%. Heat that the spins carry is left out, and so is their scattering of phonons. That scattering would lower the lattice's part, above all where the spins are disordered. In our test at 300 K, MnF₂, MnO and MnTe, and NiO and Fe₂O₃ with a U, came out at 0.7 to 1.4 times their measured conductivities, but Cr₂O₃ at 3.4 times.", "The heat capacity is 1.36 MJ/(m³ K). In displacements as large as classical thermal motion's, the cubic forces are 31% of the harmonic ones. The strongest bonds set that figure, which says little of a loosely held atom. Over all the modes, most of which carry little heat, the phonons' widths are on average 5.8% of their frequencies, and would be 3.6% without four-phonon scattering. Four-phonon collisions make 14% of the scattering of those that carry the heat.", "Half of the heat is carried by phonons below 34 cm⁻¹, and nine tenths below 78, in a spectrum that reaches 254 and whose widest gap runs from 224 to 251. Half is carried by free paths of over 7.1 nm, in modes that hold 1.2% of the heat capacity. Half is carried by phonons that are faster than 1.5 km/s, and half by those that live longer than 4.2 ps. These medians follow whichever modes still carry the heat, so more scattering can raise them. Those figures are of the mean over directions. In the worst one, half of the heat is carried by modes that hold 0.13% of the heat capacity, and the carriers' velocities have a median component that way of 1.1 km/s, and their lifetimes a median of 6.1 ps. In the best, those are 0.99%, 1.5 km/s and 3.8 ps.", "By frequency, 23% of the heat is carried below 20 cm⁻¹, and from there, in steps of 10 cm⁻¹, the shares are 18, 19, 14, 8, 5, 3, 3 and 2%, with 4% above 100. By branch, counted from the lowest at each wavevector, the first 6 carry 20, 21, 19, 9, 5 and 3%, and the other 48 together 23%.", "These are the 8 modes with the largest shares of the heat on this mesh of 390 wavevectors, each with its number of equivalent wavevectors, its frequency, speed and lifetime, and their joint share: branch 3 at q = (1/13, 0, 0), ×2, 22 cm⁻¹, 3.8 km/s, 14 ps, 3.7%; branch 1 at q = (1/13, 0, 1/5), ×4, 13 cm⁻¹, 1.8 km/s, 29 ps, 2.7%; branch 2 at q = (0, 1/3, 0), ×2, 12 cm⁻¹, 2.0 km/s, 34 ps, 2.6%; branch 3 at q = (1/13, 1/3, 0), ×4, 30 cm⁻¹, 3.4 km/s, 6.9 ps, 2.5%; branch 1 at q = (1/13, 0, 0), ×2, 12 cm⁻¹, 2.1 km/s, 27 ps, 2.2%; branch 3 at q = (0, 0, 1/5), ×2, 15 cm⁻¹, 2.7 km/s, 20 ps, 2.1%; branch 4 at q = (1/13, 1/3, 1/5), ×8, 35 cm⁻¹, 3.0 km/s, 4.4 ps, 2.1%; branch 2 at q = (1/13, 0, 1/5), ×4, 14 cm⁻¹, 1.9 km/s, 15 ps, 1.6%. The modes nearest Γ also stand for the longer waves that the mesh misses, so their shares, and those of the lowest frequencies, depend on the mesh.", "It would be 14% higher without four-phonon scattering, the same with one isotope of each element, and 3% lower by relaxation times, which treat every collision as resisting the flow. Tunnelling between modes gives 29% of it, or 0.18 W/(m K), which is left out of the shares of the heat above. Our own correction for the longest sound waves, which phono3py's mesh samples poorly, gives 8% of the conductivity. In grains of 100 nm, whose walls scatter every phonon, it is 0.56 W/(m K), or 92% as much. That includes 0.18 W/(m K) of tunnelling, which was calculated again with the walls' scattering added to the modes' widths. Of the heat in those grains, tunnelling aside, half is carried below 36 cm⁻¹ and nine tenths below 82, and the lowest three branches carry 56%. With tunnelling, the conductivity within such a grain is 0.95 W/(m K) along a, 0.30 along b and 0.41 along c. Tunnelling isn't calculated again for the mean values without four-phonon scattering and with one isotope of each element, but is held at 0.18 W/(m K).", "By the fitted force constants, the lowest optical mode at Γ is 33 cm⁻¹, moving the atoms mostly along b, with 48% of its kinetic energy on Se (15% on Se1 and 14% on Se5), 23% on Ba (21% on Ba2) and 21% on La; and the lowest mode of the waves that double the cell, at the zone-boundary point q = (1, 0, 0) ≡ (0, 1, 0), is 14 cm⁻¹, moving the atoms mostly along c, with 44% of its kinetic energy on Se (13% on Se2 and 13% on Se4), 44% on Ba (25% on Ba2 and 19% on Ba1) and 10% on La. Under 40 cm⁻¹ the fit can be off by tens of cm⁻¹, and can hide a weak instability. A mode can be low because its atoms are heavy, so these shares needn't show which atom is held most loosely.", "At 600 K its phonons are strongly damped. Heat then also shifts their frequencies, which is left out, and can change the value by a third or more.", "A separate calculation of its harmonic spectrum, by frozen waves, found no imaginary mode at its own wavevectors.", "The remaining notes are on the crystal's structure and ground state.", "Against the structure on which the magnetic orders were first compared, the lowest one's relaxation strains the crystal by up to 1.6% and shifts atoms by up to 0.12 Å.", "Calculated moments can open a gap as narrow as this crystal's in one that is really a metal, as r²SCAN's do in TaSe₂, though a real gap may also be wider."]}, "run_times": {"this_property": ["Drawing of randomly displaced supercells: 2 s on 4 vCPUs (AMD EPYC).", "r²SCAN+rVV10 single point, 12 runs (180 atoms, spin-polarised): from 2.7 min to 7.6 min (both of those: 2×2×2 k-mesh) on 32 vCPUs, summing to 63 min.", "r²SCAN+rVV10 single point, 32 runs (spin-polarised): from 2.2 min (108 atoms, 2×2×2 k-mesh) to 8.6 min (144 atoms, 12 k-points) on 16 vCPUs, summing to 2.5 h.", "phono3py and FourPhonon, phonon Boltzmann transport with three-phonon scattering and randomly sampled four-phonon processes, after a fit of force constants to given forces (18 atoms, 390 three-phonon q-points): 4.0 min on 16 vCPUs (Intel Xeon).", "Together these used 74 vCPU-hours."]}}